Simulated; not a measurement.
{"formula": "Sr2MgIrO6", "space_group": "Fm-3m", "property": "quasiparticle band gap", "method": {"name": "G₀W₀ from r²SCAN, without phonons or spin–orbit coupling", "program": "VASP 6.6.1", "known_error": "We have no test on such magnets, and in our tests on 16 magnetic insulators of 3d metals, G₀W₀ from r²SCAN missed the measured gap, mostly an optical one, by 0.35 eV on average and by 1.1 at worst, and was usually too narrow, but in one more, which r²SCAN leaves nearly without a gap, it was 2.3 eV too narrow."}, "notes": ["The remaining notes are on the crystal's structure and ground state.", "The magnetic orders were compared without spin–orbit coupling, which is strong on Ir, and can change which is lowest.", "r²SCAN can choose the wrong magnetic order, or give one to a crystal that really has none."], "caution": "The crystal's structure or ground state is in some doubt; see the notes after the results.", "values": {"band_gap_eV": null}, "structure": {"cell": {"a": 7.882}, "sites": [["Sr", "8c", 0.25, 0.25, 0.25], ["Mg", "4a", 0, 0, 0], ["Ir", "4b", 0.5, 0.5, 0.5], ["O", "24e", 0.2569, 0, 0]], "relaxed_in": "r²SCAN", "starting_structure": "a calculated one from the Materials Project"}, "ground_state": {"method": "r²SCAN", "program": "our DFT code", "energy_above_hull_meV_per_atom": 0, "band_gap_eV": 0.21, "band_gap_with_spin_orbit_eV": 0.27, "magnetic_order": "antiferromagnetic"}, "notes_on_the_results": {"notes": ["G₀W₀ gives no result, since VASP's run in r²SCAN ended with no gap, and so would screen the crystal as a metal.", "The remaining notes are on the crystal's structure and ground state.", "Without a U, the gap in r²SCAN of a compound with moments on an open d shell can be several times too narrow."]}, "run_times": {"this_property": ["VASP, ground state for G₀W₀, unfinished (20 atoms, 2 k-points): 77 s on 16 vCPUs (Intel Xeon)."]}}